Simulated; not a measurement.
{"formula": "CoSb2O6", "space_group": "P321", "property": "relaxed structure and formation energy", "method": {"name": "r²SCAN+U (U = 2.3 eV on Co)", "program": "dft", "known_error": "On oxides and halides with a U in our tests, it missed measured formation enthalpies by 0.03 eV per atom and volumes by 1% on average. Its competing phases and elements may have used any of our builds. Put on one zero, their energies agreed within 0.13 meV per atom in nine of ten, but about one magnetic run in fifty ended in another state."}, "notes": ["A learned potential took the relaxation's first steps, and DFT finished it. No distortion of lower symmetry was looked for, except any that an order of spins or orbitals brings, so the crystal may be unstable against one.", "The values with spin–orbit coupling rest on a further run, with no atom moved and the spins started along c. All the others leave it out.", "The hull is built from a list of measured and predicted phases of these elements, in the same method. Most of those were relaxed by a learned potential and then loosely by DFT, which in a few left the potential's cell as it was.", "The energies of the metals with a U, and of O₂, F₂ and Cl₂, each have a shift that is fitted to measured formation enthalpies.", "A label such as Co1 counts that element's sites, in the structure's order.", "The formation energy is relative to Co's fitted energy, rhombohedral Sb and O₂'s fitted energy.", "In our tests on oxides, the gap in r²SCAN with a U missed measured ones by 0.5 eV on average, and was about as often too wide as too narrow.", "r²SCAN+U can choose the wrong magnetic order, or give one to a crystal that really has none."], "caution": "Some of these results are doubtful; see the notes after them.", "values": {"formation_energy_eV_per_atom": -1.558, "energy_above_hull_meV_per_atom": 77, "band_gap_eV": 0.38, "gap_is_direct": false, "least_direct_gap_eV": 0.46, "density_g_per_cm3": 6.71, "volume_Å3_per_atom": 10.95, "magnetic_order": "ferrimagnetic", "kind_of_order_is_decided_in_this_method": false, "net_moment_μB_per_formula_unit": 1.0, "formation_energy_with_spin_orbit_eV_per_atom": -1.549, "band_gap_with_spin_orbit_eV": 0.38, "dimensions_of_bonding": 3, "is_polar": false, "nearest_neighbours_Å": {"Sb–O": 1.98, "Co–O": 2.04}, "neighbours": {"Co1 and Co2": "6 O at 2.04 to 2.05 Å [CoO₆ octahedron, angles 82 to 96°]", "Sb1 and Sb2": "6 O at 1.98 to 2.02 Å [SbO₆ octahedron, angles 83 to 98°]", "O1, O2 and O3": "2 Sb at 1.98 to 2.02 Å and 1 Co at 2.04 to 2.05 Å"}, "shortest_distances_of_other_pairs_Å": {"Co–Sb": 3.0, "Sb–Sb": 3.68}, "lowest_mixture_of_other_formulas": [{"formula": "CoSbO4", "space_group": "I4_1md", "share_of_atoms": 0.667, "formation_energy_eV_per_atom": -1.451, "structure_is_by_analogy": true}, {"formula": "SbO2", "space_group": "C2/c", "share_of_atoms": 0.333, "formation_energy_eV_per_atom": -1.597, "structure_is_from": "the Materials Project"}], "energy_above_that_mixture_meV_per_atom": -58}, "measured": ["Measured on Co(SbO3)2 (P42/mnm): optical gap 1.82 eV (powder, UV-visible spectroscopy).", "Measured on CoSb2O6 (P42/mnm): volume 11.14 Å³/atom (diffraction)."], "structure": {"cell": {"a": 8.758, "c": 4.451}, "sites": [["Co", "1a", 0, 0, 0], ["Co", "2d", "1/3", "2/3", 0.4965], ["Sb", "3e", 0.3499, 0, 0], ["Sb", "3f", 0.684, 0, 0.5], ["O", "6g", 0.1068, 0.2298, 0.2378], ["O", "6g", 0.1037, 0.5638, 0.2541], ["O", "6g", 0.2152, 0.4368, 0.7394]], "relaxed_in": "r²SCAN+U (U = 2.3 eV on Co)", "before_relaxation": {"source": "a calculated one from the Alexandria database", "space_group": "P321", "cell": {"a": 8.855, "c": 4.51}, "sites": [["Co", "1a", 0, 0, 0], ["Co", "2d", "1/3", "2/3", 0.4959], ["Sb", "3e", 0.3504, 0, 0], ["Sb", "3f", 0.6844, 0, 0.5], ["O", "6g", 0.1049, 0.2272, 0.2371], ["O", "6g", 0.1061, 0.5658, 0.2542], ["O", "6g", 0.2167, 0.4392, 0.7387]]}}, "notes_on_the_results": {"notes": ["Through its 6 O, each Co shares edges with 3 Sb, and corners with 6 Sb. Through its 6 O, Sb1 shares an edge with 1 Co, and corners with 4 Co and 6 Sb (Sb–O–Sb 133 to 134°). Through its 6 O, Sb2 shares edges with 2 Co, and corners with 2 Co and 6 Sb (Sb–O–Sb 133 to 134°).", "The crystal lies 77 meV per atom above another structure of this formula, a measured one (COD 1530639) in space group P4_2/mnm. That structure has a formation energy of −1.635 eV per atom and 11.3 Å³ per atom, and is listed with 18 atoms in its primitive cell. On its own mesh of k-points, that structure's gap is 1.1 eV in r²SCAN+U (a full calculation may find another magnetic order, and a gap that differs by about 1 eV).", "The magnetic order is undecided, since the lowest states are too close to rank with confidence.", "The gap depends on the order: in r²SCAN+U and on the same k-points, another state, with opposed spins and no net moment, has a gap that is 0.06 eV narrower.", "Occupations of the d shells' natural orbitals, out of 1 for each spin, with U = 2.3 eV on Co: Co1, majority 1.00, 0.99 × 4 and minority 0.99 × 2, 0.13 × 2, 0.04; Co2, majority 1.00, 0.99 × 4 and minority 0.99 × 2, 0.13 × 2, 0.04.", "The electrons with a U may settle in several states, and this is the lowest that a search found in this cell.", "The band gap runs from the top of the valence bands at M in the minority spin to the bottom of the conduction bands at Γ in the other. The least direct gap within one spin lies at Γ."]}, "run_times": {"relaxation_and_ground_state": ["The learned potential PET-OMat, first guess at the structure, which DFT may not use (27 atoms): 7 s on 4 vCPUs (Intel Xeon).", "r²SCAN+U single point, 9 runs (27 atoms): from 25 s (36 k-points, spin-polarised, light settings) to 76 s (36 k-points, spin-polarised) on 4 vCPUs (Intel Xeon), summing to 6.7 min.", "r²SCAN+U single point, 15 runs (spin-polarised): from 14 s (27 atoms, 72 k-points, light settings) to 2.3 min (54 atoms, 90 k-points) on 16 vCPUs (Intel Xeon), summing to 12 min.", "r²SCAN+U search for the lowest filling of the orbitals, 2 runs (27 atoms, 16 k-points, spin-polarised, light settings): 45 s to 3.9 min each on 4 vCPUs (Intel Xeon).", "r²SCAN+U relaxation (27 atoms, 84 k-points, spin-polarised, 5 steps): 44 s on 16 vCPUs (Intel Xeon).", "r²SCAN+U single point with band energies, 3 runs (27 atoms, spin-polarised): from 24 s (45 k-points, bands at 12 k-points) to 2.1 min (180 k-points, bands at 72 k-points) on 16 vCPUs (Intel Xeon), summing to 3.4 min.", "r²SCAN+U+SOC single point with band energies (27 atoms, 45 k-points, bands at 12 k-points): 55 s on 16 vCPUs (Intel Xeon).", "Together these used 5.2 vCPU-hours."]}}